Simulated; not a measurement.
{"formula": "NiCu3", "space_group": "R-3m", "property": "magnetic ordering temperature, exchange couplings and magnons", "method": {"name": "r²SCAN linear response, with a classical Monte Carlo", "program": "The DFT code and UppASD 6.0.2"}, "notes": ["The spins are turned slightly, with all the electrons free to relax, and the energy is mapped on E = −Σ J e·e over pairs of unit vectors, so a positive J favours parallel spins.", "The model leaves out anisotropy, which can hold a collinear order against a small gain.", "The Curie–Weiss temperature is much rougher than an ordering temperature, and can have the wrong sign where couplings compete.", "A coupling's neighbours are the number of such pairs that an atom of its first site has, on average."], "caution": "Some of these results are doubtful; see the notes after them.", "structure": {"cell": {"a": 2.503, "c": 24.64}, "sites": [["Ni", "3a", 0, 0, 0], ["Cu", "3b", 0, 0, 0.5], ["Cu", "6c", 0, 0, 0.251]], "relaxed_in": "r²SCAN", "starting_structure": "a calculated one from the Alexandria database"}, "values": {"curie_temperature_K": null, "mean_field_temperature_K": null, "curie_weiss_temperature_K": 82, "model_keeps_the_order": false, "magnon_bandwidth_meV": null, "mean_spins_with_what_they_induce_μB": {"Ni": 0.26}, "chief_couplings": [{"pair": "Ni–Ni", "distance_Å": 2.5, "neighbours": 6, "J_meV": 3.61}, {"pair": "Ni–Ni", "distance_Å": 4.33, "neighbours": 6, "J_meV": 1.53}, {"pair": "Ni–Ni", "distance_Å": 5.01, "neighbours": 6, "J_meV": -1.18}, {"pair": "Ni–Ni", "distance_Å": 6.62, "neighbours": 12, "J_meV": 0.59}, {"pair": "Ni–Ni", "distance_Å": 7.51, "neighbours": 6, "J_meV": -1.08}, {"pair": "Ni–Ni", "distance_Å": 10.04, "neighbours": 6, "J_meV": -0.09}, {"pair": "Ni–Ni", "distance_Å": 11.47, "neighbours": 12, "J_meV": -0.38}, {"pair": "Ni–Ni", "distance_Å": 12.51, "neighbours": 6, "J_meV": 0.36}]}, "ground_state": {"method": "r²SCAN", "program": "dft", "energy_above_hull_meV_per_atom": 16, "magnetic_order": "ferromagnetic", "kind_of_order_is_decided_in_this_method": false}, "notes_on_the_results": {"notes": ["In this calculation it is a metal.", "All of one atom's couplings add up to: Ni +21.3 meV. The model fades them out between 12 and 24 Å, and each sum is of the faded ones, though the chief couplings are given whole.", "Cooled in UppASD, the model ends in a spiral with a period of about 15 Å, 1.3 meV per spin below this order. That gain is 10.7% of the cooled state's energy. In that state the Ni–Ni pairs at 11.47 Å that are parallel in this order have a mean cosine of +0.18, and the Ni–Ni pairs at 13.93 Å that are parallel in this order have a mean cosine of −0.05.", "In a classical Monte Carlo (UppASD) the cooled state orders at 32 K, against 92 K in mean field. Since that state isn't the collinear order that was calculated, neither of its temperatures is given as a value. Couplings from small turns may not hold so far from the calculated order, so they suggest only that turning some spins would lower it. Moments this small change their size as they turn, which the model leaves out, so the temperatures may be wrong by a factor of two or more.", "The response is on a k-mesh of 2,000 points, with a smearing of 0.1 eV.", "A metal's distant couplings converge slowly. In our test on 142 metals of up to 16 atoms, by the force theorem, a k-mesh 1.5 times as fine, with the couplings faded out by 36 Å, changed the mean-field temperature by a median 1%. It changed those stiffnesses and magnon speeds that we would give as values by a median 3%, and one in ten by over 14%, and it reversed the order's stability against small turns in 9 of the metals.", "The remaining notes are on the crystal's structure and ground state.", "The magnetic order is undecided, since the lowest states are too close to rank with confidence. DFT often gives a metal weak moments that the real one lacks, so this one's may not be real."]}, "run_times": {"this_property": ["r²SCAN single point (4 atoms, 432 k-points, spin-polarised, light settings): 7 s on 4 vCPUs (AMD EPYC).", "r²SCAN single point with exchange couplings (4 atoms, 2,000 k-points, spin-polarised): 4.9 min on 4 vCPUs (Intel Xeon).", "UppASD, classical Heisenberg Monte Carlo temperature scan with the model's ground state (1 spin and 630 couplings per cell, supercells of some thousands of spins): 24 min on 4 vCPUs (AMD EPYC).", "Together these used 1.9 vCPU-hours."]}}